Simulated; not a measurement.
{"formula": "Dy2O3", "space_group": "Ia-3", "property": "relaxed structure and ground state", "method": {"name": "PBE", "program": "VASP 6.6.1", "in_general": "The crystal is relaxed with density functional theory in VASP, a plane-wave PAW code, using PBE, a GGA functional, with spin. DFT starts from a learned potential's guess (PET-MAD or PET-OMat) where that lies near the starting structure, and from the starting structure too where the guess goes far. A few collinear magnetic orders are tried wherever a moment survives, and the relaxation keeps the starting symmetry unless such an order lowers it. All this is at 0 K, for perfectly ordered crystals, without zero-point energy, spin–orbit coupling, a Hubbard U or long-range dispersion forces. VASP gives the energies, forces and stresses, and our own optimiser moves the atoms and the cell, with the stress corrected for the finite cutoff.", "caveats": ["Holding 4f in the core can leave false steps in formation energy against La and Lu, which keep it in the valence. We haven't measured them in PBE. A frozen 4f shell overstates the lanthanides' contraction. In our r²SCAN tests against measured cells, insulators' volumes were typically 2% too large with Pr or Nd and 1 to 2% too small with Dy to Tm, against 0.5% too large with Y, La or Lu.", "Our PAW files hold the 4f electrons of Dy in the core, as those of a trivalent ion, so its 4f moments and levels are left out unless a method treats that shell by name."]}, "notes": ["Dy is calculated as trivalent, with its 4f electrons held in the core, so their moment and levels are left out.", "Holding 4f in the core can leave false steps in formation energy against La and Lu, which keep it in the valence. We haven't measured them in PBE. A frozen 4f shell overstates the lanthanides' contraction. In our r²SCAN tests against measured cells, insulators' volumes were typically 2% too large with Pr or Nd and 1 to 2% too small with Dy to Tm, against 0.5% too large with Y, La or Lu."], "structure": {"cell": {"a": 10.668}, "sites": [["Dy", "8a", 0, 0, 0], ["Dy", "24d", 0.2825, 0, 0.25], ["O", "48e", 0.0986, 0.141, 0.6295]], "relaxed_in": "PBE", "starting_structure": "a calculated one from the Materials Project", "before_relaxation": {"space_group": "Ia-3", "cell": {"a": 10.665}, "sites": [["Dy", "8a", 0, 0, 0], ["Dy", "24d", 0.2821, 0, 0.25], ["O", "48e", 0.0989, 0.1411, 0.6293]]}}, "values": {"volume_Å3_per_atom": 15.18, "density_g_per_cm3": 8.16, "formation_energy_eV_per_atom": -3.572, "band_gap_eV": 3.92, "least_direct_gap_eV": 3.95, "magnetic_order_without_4f_moments": "none"}, "notes_on_the_results": {"notes": ["Relaxed Dy₂O₃: space group Ia-3, 40 atoms in the primitive cell, 15.18 Å³ per atom, 8.16 g/cm³", "Neighbours: Dy1 has 6 O at 2.30 Å [DyO₆ octahedron, angles 80 to 100°]. Dy2 has 6 O (2 at 2.26, 2 at 2.28 and 2 at 2.35 Å). O has 4 Dy at 2.26 to 2.35 Å. The shortest Dy–Dy distance is 3.53 Å.", "Formation energy: −3.572 eV per atom, from hcp Dy (space group P6_3/mmc) and O₂ molecules.", "Magnetism: no moments survive from a start with parallel spins. Dy's 4f moment is left out, since its 4f electrons are held in the core.", "Band gap (PBE): 3.92 eV, indirect, from a point near k = (0.5, 0, 0) to Γ. At their nearest, the two edges' k-points lie 0.29 Å⁻¹ apart. The least direct gap is 3.95 eV, at Γ. Here k is in the reciprocal axes of the conventional cell."]}, "run_times": {"this_calculation": ["The learned potential PET-OMat, first guess at the structure, which DFT may not use (40 atoms): 10 s on 4 vCPUs (Intel Xeon).", "VASP, PBE single point, 2 runs (40 atoms): 69 s (2×2×2 k-mesh, spin-polarised, light settings) and 1.7 min (32 k-points) on 32 vCPUs.", "The learned potential PET-OMat, finite-difference Hessian to precondition DFT's relaxation (40 atoms): 8 s on 4 vCPUs (Intel Xeon).", "VASP, PBE relaxation (40 atoms, 2×2×2 k-mesh, 3 steps): 3.4 min on 32 vCPUs (AMD EPYC).", "VASP, PBE single point with band energies (40 atoms, 3×3×3 k-mesh, bands at 38 k-points): 4.6 min on 32 vCPUs (Intel Xeon).", "Together these used 5.8 vCPU-hours."]}}